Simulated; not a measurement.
{"formula": "HgCd3Te4", "space_group": "P-4m2", "property": "phonon spectrum", "method": {"name": "harmonic phonons by finite displacements in r²SCAN+rVV10", "program": "The DFT code for the forces and phonopy 4.13 for the interpolation, with our own scripts for the force constants and sums", "known_error": "In our tests of r²SCAN on insulators without moments, the highest optical frequency at Γ, without any longitudinal shift, was typically 1.3% from the measured one (91 crystals) and the entropy at 298 K 1.2% (62), with nine in ten within about 6 and 4%, but one soft polar mode was 30% too low."}, "notes": ["The force constants are from frozen waves at 8 distinct wavevectors, on a superlattice that is at least 13 Å across.", "The LO–TO splitting is from Born charges and ε∞ found by perturbation theory with r²SCAN.", "The optical frequencies at Γ are without the shift of the longitudinal modes.", "The sums over the modes are given whether or not the crystal survives to each temperature, and leave out anharmonicity and thermal expansion.", "An instability between the calculated wavevectors could be missed, as could a weak one to a uniform strain.", "The Debye temperature is that of a Debye spectrum with the same mean frequency, and can lie far from the usual one, which rests on the sound waves.", "The dispersion's lines are in the reciprocal axes of the conventional cell, and run from Γ up to the wave that doubles the primitive cell. A point with * is interpolated, which is least sure for the lowest branches, and can make a real mode imaginary. At ζ = 0 the longitudinal modes have their shift for that direction.", "The values leave out spin–orbit coupling.", "The remaining notes are on the crystal's structure and ground state.", "The ground state's two gaps alone don't show whether spin–orbit coupling has inverted the bands.", "Without spin–orbit coupling, a narrow gap in r²SCAN+rVV10 of a compound of Sb, Te, Hg or Tl can be too wide as well as too narrow.", "With spin–orbit coupling a gap in r²SCAN+rVV10 is usually too narrow, unless the bands are inverted, so it needn't be nearer the real one than the gap without."], "values": {"has_imaginary_modes": false, "highest_frequency_cm-1": 163, "optical_frequencies_at_gamma_cm-1": [21, 21, 31, 31, 32, 32, 66, 75, 113, 120, 120, 130, 136, 142, 142, 145, 145, 148, 148, 151, 157], "highest_longitudinal_frequency_at_gamma_cm-1": 163, "frequencies_at_zone_boundary_cm-1": {"M": [14, 25, 25, 32, 38, 42, 44, 44, 103, 103, 122, 123, 125, 125, 130, 130, 137, 145, 145, 148, 148, 149, 152, 155], "A": [16, 30, 30, 37, 37, 38, 41, 41, 104, 104, 124, 124, 125, 125, 126, 127, 139, 145, 145, 148, 148, 152, 153, 153], "Z": [17, 17, 21, 21, 26, 26, 33, 33, 35, 39, 93, 106, 120, 120, 133, 142, 142, 146, 146, 147, 148, 148, 157, 163], "X": [18, 22, 25, 26, 29, 31, 41, 43, 83, 89, 101, 103, 121, 131, 132, 141, 143, 144, 144, 145, 146, 146, 151, 156], "R": [19, 28, 28, 29, 29, 33, 38, 38, 83, 91, 98, 99, 121, 130, 134, 142, 142, 144, 144, 144, 146, 151, 151, 152]}, "dispersion_cm-1": {"(ζ, 0, 0)": {"ζ = 0": [0, 0, 0, 21, 22, 31, 31, 32, 32, 66, 75, 113, 120, 127, 130, 136, 142, 145, 145, 148, 148, 151, 157, 161], "ζ = 1/8*": [11, 17, 22, 24, 30, 31, 33, 35, 37, 69, 77, 111, 121, 126, 130, 136, 142, 145, 145, 148, 149, 150, 155, 160], "ζ = 1/4*": [19, 25, 26, 31, 31, 34, 34, 41, 52, 80, 86, 109, 122, 125, 131, 138, 143, 144, 145, 146, 147, 152, 154, 158], "ζ = 3/8*": [20, 23, 27, 27, 28, 33, 40, 42, 71, 89, 97, 105, 121, 127, 133, 139, 143, 143, 144, 146, 146, 149, 152, 156], "ζ = 1/2": [18, 22, 25, 26, 29, 31, 41, 43, 83, 89, 101, 103, 121, 131, 132, 141, 143, 144, 144, 145, 146, 146, 151, 156]}, "(ζ, ζ, 0)": {"ζ = 0": [0, 0, 0, 21, 22, 31, 31, 32, 32, 66, 75, 113, 120, 127, 130, 136, 142, 145, 145, 148, 148, 151, 157, 161], "ζ = 1/8*": [18, 19, 24, 29, 32, 34, 38, 40, 40, 71, 78, 110, 123, 125, 129, 135, 143, 144, 145, 149, 150, 150, 155, 160], "ζ = 1/4": [23, 27, 27, 32, 37, 38, 46, 48, 72, 84, 90, 109, 122, 128, 129, 137, 142, 142, 144, 148, 152, 152, 155, 157], "ζ = 3/8*": [17, 27, 29, 35, 38, 40, 43, 44, 96, 97, 106, 116, 125, 126, 131, 135, 141, 143, 147, 147, 149, 151, 153, 156], "ζ = 1/2": [14, 25, 25, 32, 38, 42, 44, 44, 103, 103, 122, 123, 125, 125, 130, 130, 137, 145, 145, 148, 148, 149, 152, 155]}, "(0, 0, ζ)": {"ζ = 0": [0, 0, 0, 21, 21, 31, 31, 32, 32, 66, 75, 115, 120, 120, 130, 142, 142, 145, 145, 147, 148, 148, 157, 163], "ζ = 1/8*": [6, 6, 9, 21, 21, 30, 30, 32, 32, 62, 79, 114, 120, 120, 131, 142, 142, 145, 145, 147, 148, 148, 157, 163], "ζ = 1/4*": [11, 11, 19, 21, 21, 29, 29, 33, 33, 54, 85, 111, 120, 120, 132, 142, 142, 145, 145, 147, 148, 148, 157, 163], "ζ = 3/8*": [15, 15, 21, 21, 27, 27, 28, 33, 33, 46, 91, 108, 120, 120, 133, 142, 142, 146, 146, 147, 148, 148, 157, 163], "ζ = 1/2": [17, 17, 21, 21, 26, 26, 33, 33, 35, 39, 93, 106, 120, 120, 133, 142, 142, 146, 146, 147, 148, 148, 157, 163]}}, "density_of_states": {"bin_width_cm-1": 10, "percent_of_modes": [0, 2, 12, 13, 6, 1, 1, 2, 3, 4, 5, 1, 9, 8, 21, 12, 0]}, "mean_frequency_cm-1": 97, "mean_frequency_by_element_cm-1": {"Hg": 58, "Cd": 95, "Te": 108}, "debye_temperature_of_the_mean_frequency_K": 186, "widest_gap_cm-1": 0, "zero_point_energy_meV_per_atom": 18.0, "vibrational_free_energy_meV_per_atom": {"50 K": 15, "100 K": 6, "200 K": -28, "298 K": -74, "600 K": -258, "1000 K": -563}, "vibrational_entropy_J_per_K_mol_atoms": {"50 K": 12.0, "100 K": 24.2, "200 K": 39.7, "298 K": 49.3, "600 K": 66.6, "1000 K": 79.3}, "isochoric_heat_capacity_J_per_K_mol_atoms": {"50 K": 13.8, "100 K": 20.7, "200 K": 23.7, "298 K": 24.4, "600 K": 24.8, "1000 K": 24.9}, "isochoric_specific_heat_at_298_K_J_per_g_K": 0.186, "mean_on_site_force_constant_N_per_m": {"Hg": 62, "Cd": 76, "Te": 105}, "rms_displacement_along_one_axis_at_298_K_Å": {"Hg": 0.201, "Cd": 0.16, "Te": 0.141}, "rms_displacement_along_one_axis_at_0_K_Å": {"Hg": 0.049, "Cd": 0.049, "Te": 0.043}, "rms_displacement_by_axis_at_298_K_Å": {"Hg": {"c": 0.215, "perpendicular to c": 0.193}, "Cd": {"c": 0.16, "perpendicular to c": 0.16}, "Te": {"c": 0.141, "perpendicular to c": 0.14}}}, "structure": {"cell": {"a": 4.611, "c": 13.03}, "sites": [["Hg", "1a", 0, 0, 0], ["Cd", "1d", 0, 0, 0.5], ["Cd", "2f", 0.5, 0.5, 0.2501], ["Te", "2g", 0, 0.5, 0.1256], ["Te", "2g", 0, 0.5, 0.625]], "relaxed_in": "r²SCAN+rVV10", "starting_structure": "a calculated one from the Alexandria database"}, "ground_state": {"method": "r²SCAN+rVV10", "program": "dft", "energy_above_hull_meV_per_atom": 3, "magnetic_order": "none"}, "notes_on_the_results": {"notes": ["The zone's boundary is listed only where a wave doubles the cell. The softest mode there has 77% of its kinetic energy on Hg and 21% on Te. Hg moves furthest.", "The spectrum has no gap wider than 6 cm⁻¹."]}, "run_times": {"this_property": ["r²SCAN+rVV10 single point (8 atoms, 256 k-points): 31 s on 4 vCPUs (AMD EPYC).", "r²SCAN+rVV10 single point, 21 runs: from 20 s (8 atoms, 256 k-points) to 52 s (16 atoms, 128 k-points) on 16 vCPUs (AMD EPYC), summing to 13 min.", "r²SCAN+rVV10 single point, 29 runs: from 44 s (16 atoms, 128 k-points) to 3.3 min (32 atoms, 64 k-points) on 16 vCPUs (AMD EPYC), summing to 44 min.", "r²SCAN DFPT permittivity and Born charges with their ground state (8 atoms, 128 k-points, further k-points of its own for the field's response): 31 s on 16 vCPUs (AMD EPYC).", "phonopy, phonon spectrum and thermal properties from given force constants (8 atoms): 2 s on 4 vCPUs (AMD EPYC).", "phonopy, phonon density of states from given force constants (8 atoms): 2 s on 4 vCPUs (AMD EPYC).", "phonopy, phonon dispersion from given force constants (8 atoms): 2 s on 4 vCPUs (AMD EPYC).", "Together these used 15 vCPU-hours."]}}